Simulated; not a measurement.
{"material": "amorphous Zr₀.₆Sc₀.₄O₁.₈ on InAs", "family": "amorphous insulators on silicon, germanium and other cubic channels", "design": {"channel": "InAs", "host": "Zr", "guest": "Sc", "share": 0.4, "nitrogen": 0}, "what": "one periodic stack of amorphous Zr₀.₆Sc₀.₄O₁.₈ and InAs(001), with two interfaces", "formula": "In48Sc22Zr33As40O111", "method": "A stack is periodic, with two abrupt interfaces on InAs(001), and has no native oxide, interlayer, hydrogen or fixed charge. Both of the channel's faces end in In. The insulator has just enough extra anions to take the electrons of the faces' cut bonds. The insulator was melted and quenched between the faces by the learned potential PET-MAD, with every mass set to 25 u, under restraints that keep the channel whole, its back bonds free of anions, the anions apart and the film unpolarised. Then r²SCAN relaxed it for up to about eight steps at one k-point, with the channel's inner planes held, and lined up the two sides by the potentials at their atoms. The insulator's edges are medians over 6 cells of the glass alone, which PET-MAD quenched and r²SCAN relaxed. They are from PBE0 with 1/ε∞ of exact exchange, in one snapshot of PET-MAD's zero-point and 300 K vibrations. The channel's edges are HSE06's at r²SCAN's lattice, with the valence edge raised as spin–orbit coupling raises r²SCAN's. The code is our DFT code, but for the channel's lattice and spin–orbit shift and the glass's ε∞, which are VASP's.", "check_against_measurements": {"summary": "This method failed its check, against internal photoemission from one group on 12 channels and photoemission from seven groups on silicon. Between channels, a change in the insulator's conduction edge over the channel's valence edge was 0.68 eV off (root mean square), where 0.5 was allowed and predicting no change gives 0.70. A change of insulator was 0.69 eV off for electrons, against 0.64, and 0.87 for holes, against 0.92. Without silica, both were about twice as far off as predicting no change. Against internal photoemission, the conduction edges of insulators other than silica lay 0.5 eV too low on silicon, on average, and 0.5 eV too high on germanium. Barriers for holes were 0.7 eV too high on average, and Al₂O₃'s and HfO₂'s on silicon 0.9 to 2.3 eV too high. Nine of the alloy channels weren't compared, SiGe among them. The channel's gap, which the barrier for electrons subtracts, is unchecked, as are the density, the permittivity and the bonds.", "properties": {}}, "caveats": ["The potential feels no long-range field, and it sets where the ions near the interface end up, and so the interface's dipole. Melting eight pairs again in r²SCAN moved their mean barriers by up to 0.7 eV, and the standard errors leave that out.", "A stack has a gap if r²SCAN gives it over 0.3 eV at its one k-point. The others are averaged in, and the mean is unsound if they are the majority.", "By our own rule, a cell is partly crystallised if its cations' strongest Bragg peak is over half a perfect crystal's. Glassy ones have 0.15 to 0.4 of it, and some lie between.", "The hybrid's gaps of these glasses can miss those of real films by about 2 eV either way. Silica's is 9.9 eV against a measured 8.9 (Afanas'ev and Stesmans, 2000)."], "this_stack": {"electron_barrier_ev": 3.182, "hole_barrier_ev": 2.275, "r2scan_gap_at_one_k_point_ev": 1.288}, "mean_of_all_stacks": {"electron_barrier_ev": 3.135, "hole_barrier_ev": 2.322, "percent_with_a_gap": 100.0}, "partly_crystallised": false, "strongest_bragg_peak_of_the_cations": 0.187, "mean_atom_of_the_channel_faces": {"bonds_to_insulator_anions": 2.25, "bonds_to_insulator_cations": 0.188, "bonds_along_the_face": 0.0, "share_with_under_four_bonds": 0.125}, "largest_force_left_ev_angstrom": 0.361, "quench_ps": 14.1, "structure_from_learned_potential": {"lattice_angstrom": [[12.219, 0.0, 0.0], [0.0, 12.219, 0.0], [0.0, 0.0, 32.456]], "sites_fractional": [["In", 0.0326, 0.0235, 0.4588], ["In", 0.272, 0.2856, 0.4733], ["In", 0.9664, 0.4792, 0.4783], ["In", 0.2959, 0.7891, 0.4721], ["In", 0.5164, 0.0254, 0.4599], ["In", 0.7176, 0.2605, 0.4866], ["In", 0.5082, 0.5023, 0.4768], ["In", 0.7412, 0.7459, 0.4692], ["As", 0.1182, 0.3822, 0.4299], ["As", 0.3675, 0.14, 0.423], ["As", 0.1362, 0.8651, 0.4235], ["As", 0.3827, 0.6293, 0.4281], ["As", 0.6248, 0.3754, 0.4268], ["As", 0.869, 0.1379, 0.431], ["As", 0.6377, 0.8819, 0.4204], ["As", 0.8766, 0.6228, 0.4261], ["In", 0.9998, 0.252, 0.3788], ["In", 0.2522, 0.0024, 0.3758], ["In", 0.9998, 0.7455, 0.3767], ["In", 0.2506, 0.5048, 0.3797], ["In", 0.5027, 0.2547, 0.3764], ["In", 0.7636, 0.0093, 0.3765], ["In", 0.5032, 0.7522, 0.3774], ["In", 0.75, 0.5002, 0.3779], ["As", 0.125, 0.125, 0.3294], ["As", 0.375, 0.375, 0.3294], ["As", 0.125, 0.625, 0.3294], ["As", 0.375, 0.875, 0.3294], ["As", 0.625, 0.125, 0.3294], ["As", 0.875, 0.375, 0.3294], ["As", 0.625, 0.625, 0.3294], ["As", 0.875, 0.875, 0.3294], ["In", 0.0, 0.0, 0.2824], ["In", 0.25, 0.25, 0.2824], ["In", 0.0, 0.5, 0.2824], ["In", 0.25, 0.75, 0.2824], ["In", 0.5, 0.0, 0.2824], ["In", 0.75, 0.25, 0.2824], ["In", 0.5, 0.5, 0.2824], ["In", 0.75, 0.75, 0.2824], ["As", 0.125, 0.375, 0.2353], ["As", 0.375, 0.125, 0.2353], ["As", 0.125, 0.875, 0.2353], ["As", 0.375, 0.625, 0.2353], ["As", 0.625, 0.375, 0.2353], ["As", 0.875, 0.125, 0.2353], ["As", 0.625, 0.875, 0.2353], ["As", 0.875, 0.625, 0.2353], ["In", 0.0, 0.25, 0.1882], ["In", 0.25, 0.0, 0.1882], ["In", 0.0, 0.75, 0.1882], ["In", 0.25, 0.5, 0.1882], ["In", 0.5, 0.25, 0.1882], ["In", 0.75, 0.0, 0.1882], ["In", 0.5, 0.75, 0.1882], ["In", 0.75, 0.5, 0.1882], ["As", 0.125, 0.125, 0.1412], ["As", 0.375, 0.375, 0.1412], ["As", 0.125, 0.625, 0.1412], ["As", 0.375, 0.875, 0.1412], ["As", 0.625, 0.125, 0.1412], ["As", 0.875, 0.375, 0.1412], ["As", 0.625, 0.625, 0.1412], ["As", 0.875, 0.875, 0.1412], ["In", 0.9936, 0.0087, 0.0919], ["In", 0.2476, 0.2524, 0.0954], ["In", 0.9986, 0.5041, 0.0939], ["In", 0.246, 0.7528, 0.0929], ["In", 0.4965, 0.0053, 0.0956], ["In", 0.749, 0.2533, 0.0896], ["In", 0.5025, 0.4975, 0.093], ["In", 0.7497, 0.7518, 0.0957], ["As", 0.126, 0.3776, 0.047], ["As", 0.3825, 0.1401, 0.048], ["As", 0.1083, 0.8715, 0.0453], ["As", 0.3815, 0.6288, 0.0462], ["As", 0.6194, 0.3763, 0.0383], ["As", 0.8791, 0.1404, 0.037], ["As", 0.6312, 0.8884, 0.0526], ["As", 0.8719, 0.6301, 0.0491], ["In", 0.99, 0.2957, 0.9912], ["In", 0.24, 0.012, 0.0145], ["In", 0.9567, 0.7651, 0.9936], ["In", 0.2763, 0.4768, 0.0041], ["In", 0.5016, 0.2442, 0.987], ["In", 0.7411, 0.0062, 0.9973], ["In", 0.5268, 0.7496, 0.0067], ["In", 0.737, 0.5262, 0.9979], ["O", 0.9578, 0.8256, 0.7049], ["Zr", 0.1158, 0.2936, 0.6125], ["O", 0.4739, 0.2583, 0.5806], ["O", 0.9014, 0.0579, 0.7389], ["Sc", 0.3843, 0.6123, 0.7236], ["Sc", 0.76, 0.7102, 0.8385], ["O", 0.913, 0.3541, 0.89], ["O", 0.0721, 0.8019, 0.5674], ["Sc", 0.0442, 0.9664, 0.7283], ["O", 0.8239, 0.8151, 0.5223], ["O", 0.7497, 0.47, 0.579], ["O", 0.4063, 0.9402, 0.8926], ["O", 0.8852, 0.0284, 0.863], ["O", 0.6632, 0.6782, 0.9809], ["Zr", 0.2246, 0.8001, 0.5956], ["O", 0.6536, 0.6071, 0.4908], ["O", 0.0776, 0.1041, 0.7798], ["Zr", 0.2115, 0.1125, 0.8157], ["O", 0.5999, 0.096, 0.976], ["O", 0.2199, 0.0083, 0.7125], ["O", 0.0998, 0.2729, 0.9403], ["O", 0.1496, 0.0568, 0.5007], ["Zr", 0.6724, 0.2643, 0.7768], ["Zr", 0.7291, 0.9665, 0.8601], ["Zr", 0.3202, 0.8959, 0.7406], ["O", 0.7151, 0.5682, 0.7214], ["Zr", 0.6109, 0.5269, 0.7687], ["O", 0.8606, 0.3595, 0.503], ["Zr", 0.1269, 0.8376, 0.809], ["O", 0.4376, 0.5173, 0.7764], ["O", 0.084, 0.9316, 0.9328], ["Sc", 0.7705, 0.881, 0.6707], ["O", 0.2588, 0.1179, 0.877], ["Zr", 0.4246, 0.7716, 0.904], ["O", 0.004, 0.4387, 0.8167], ["O", 0.6413, 0.9786, 0.6903], ["Zr", 0.5141, 0.7627, 0.7952], ["O", 0.9937, 0.6048, 0.7106], ["O", 0.6595, 0.8435, 0.8177], ["O", 0.6998, 0.2869, 0.8453], ["O", 0.5854, 0.381, 0.7374], ["O", 0.9919, 0.9073, 0.7909], ["O", 0.4498, 0.6183, 0.6668], ["Zr", 0.0827, 0.3527, 0.8866], ["O", 0.2688, 0.0642, 0.9555], ["Zr", 0.1981, 0.0361, 0.6506], ["O", 0.2327, 0.4257, 0.5874], ["O", 0.4031, 0.0477, 0.5444], ["O", 0.0926, 0.131, 0.595], ["O", 0.5267, 0.4866, 0.5498], ["O", 0.4881, 0.845, 0.9553], ["O", 0.0999, 0.2499, 0.8385], ["O", 0.6731, 0.9367, 0.9208], ["Zr", 0.4221, 0.2134, 0.6456], ["O", 0.5022, 0.4151, 0.88], ["O", 0.2746, 0.5707, 0.8692], ["Sc", 0.5501, 0.2525, 0.8621], ["O", 0.7753, 0.6881, 0.5801], ["O", 0.7858, 0.7085, 0.6689], ["O", 0.8424, 0.8804, 0.9718], ["O", 0.3008, 0.7965, 0.5362], ["Sc", 0.0991, 0.5313, 0.5844], ["O", 0.2241, 0.9726, 0.5923], ["O", 0.2583, 0.2496, 0.538], ["O", 0.634, 0.1285, 0.7432], ["O", 0.0467, 0.5268, 0.8933], ["O", 0.6335, 0.3031, 0.6497], ["O", 0.7395, 0.4288, 0.7887], ["Zr", 0.5289, 0.0229, 0.9234], ["Sc", 0.9987, 0.6049, 0.8294], ["O", 0.8572, 0.453, 0.6646], ["O", 0.3428, 0.4477, 0.704], ["Sc", 0.1145, 0.7331, 0.6941], ["O", 0.4257, 0.7278, 0.8439], ["O", 0.2476, 0.5483, 0.9474], ["O", 0.604, 0.1321, 0.4975], ["O", 0.6781, 0.2757, 0.5548], ["Sc", 0.982, 0.9002, 0.888], ["Zr", 0.7116, 0.8498, 0.5755], ["O", 0.839, 0.9265, 0.6101], ["O", 0.0835, 0.697, 0.9627], ["O", 0.71, 0.4915, 0.9291], ["Zr", 0.5993, 0.3889, 0.5978], ["O", 0.1208, 0.9603, 0.8551], ["Zr", 0.6037, 0.5534, 0.8893], ["Sc", 0.8519, 0.3372, 0.564], ["Zr", 0.9192, 0.0775, 0.8011], ["Zr", 0.3562, 0.4699, 0.9077], ["O", 0.4051, 0.8524, 0.6057], ["O", 0.1689, 0.8512, 0.6531], ["O", 0.1397, 0.6673, 0.8047], ["O", 0.3635, 0.3583, 0.9649], ["O", 0.4248, 0.8659, 0.6945], ["O", 0.4434, 0.2386, 0.7029], ["O", 0.2632, 0.9563, 0.7976], ["Sc", 0.2916, 0.5959, 0.8092], ["O", 0.4586, 0.1905, 0.9229], ["O", 0.5587, 0.1043, 0.6313], ["O", 0.6371, 0.8268, 0.6344], ["Zr", 0.6529, 0.9648, 0.7561], ["Sc", 0.8122, 0.5796, 0.6268], ["O", 0.0262, 0.3358, 0.7335], ["O", 0.8319, 0.5526, 0.8587], ["O", 0.253, 0.2173, 0.6377], ["Zr", 0.8812, 0.5145, 0.92], ["Zr", 0.861, 0.705, 0.7287], ["O", 0.4953, 0.9149, 0.77], ["O", 0.5801, 0.7596, 0.5505], ["O", 0.2411, 0.6357, 0.6932], ["Sc", 0.6072, 0.6619, 0.6772], ["O", 0.5491, 0.6771, 0.7412], ["O", 0.467, 0.6044, 0.9197], ["Zr", 0.3088, 0.5153, 0.6474], ["O", 0.8659, 0.2366, 0.797], ["Sc", 0.7068, 0.412, 0.6899], ["O", 0.8775, 0.6798, 0.7923], ["Sc", 0.5654, 0.1338, 0.5593], ["Zr", 0.151, 0.6579, 0.9131], ["Zr", 0.1252, 0.3401, 0.784], ["O", 0.0348, 0.0544, 0.6713], ["O", 0.7484, 0.8377, 0.7337], ["O", 0.4368, 0.8858, 0.4831], ["O", 0.9692, 0.6195, 0.6074], ["O", 0.6023, 0.9681, 0.5627], ["Zr", 0.944, 0.7157, 0.556], ["O", 0.0114, 0.3876, 0.5768], ["Zr", 0.8463, 0.3738, 0.8324], ["Sc", 0.645, 0.6047, 0.5504], ["O", 0.6215, 0.6144, 0.8224], ["Sc", 0.6671, 0.1524, 0.6807], ["O", 0.749, 0.0335, 0.8013], ["O", 0.8239, 0.8262, 0.8771], ["O", 0.2251, 0.6364, 0.6069], ["Sc", 0.287, 0.2169, 0.9269], ["O", 0.2555, 0.3478, 0.8891], ["O", 0.3499, 0.7363, 0.7684], ["O", 0.223, 0.4617, 0.785], ["Sc", 0.9187, 0.1956, 0.705], ["O", 0.0166, 0.5887, 0.5267], ["O", 0.5184, 0.266, 0.8021], ["O", 0.2625, 0.789, 0.9093], ["O", 0.8945, 0.4304, 0.9741], ["O", 0.8731, 0.1793, 0.5783], ["Sc", 0.7406, 0.7775, 0.9367], ["O", 0.4285, 0.415, 0.6223], ["O", 0.5996, 0.0819, 0.8711], ["O", 0.1305, 0.4568, 0.6496], ["Sc", 0.4075, 0.3448, 0.748], ["Zr", 0.9277, 0.076, 0.6169], ["O", 0.267, 0.2384, 0.7811], ["O", 0.0479, 0.7511, 0.8666], ["Zr", 0.2265, 0.964, 0.9059], ["O", 0.8658, 0.6646, 0.9427], ["O", 0.6447, 0.7114, 0.8915], ["O", 0.6475, 0.5292, 0.6426], ["O", 0.0006, 0.276, 0.656], ["Zr", 0.4536, 0.8792, 0.5468], ["O", 0.1571, 0.828, 0.7437], ["Zr", 0.0064, 0.4466, 0.6882], ["O", 0.7726, 0.2734, 0.7161], ["O", 0.8203, 0.1112, 0.6621], ["Zr", 0.4968, 0.9407, 0.6487], ["Sc", 0.3688, 0.377, 0.5592], ["O", 0.3686, 0.0509, 0.6513], ["Zr", 0.2365, 0.0884, 0.5488], ["O", 0.3763, 0.4042, 0.497]]}, "structure_after_r2scan": {"lattice_angstrom": [[12.219, 0.0, 0.0], [0.0, 12.219, 0.0], [0.0, 0.0, 32.456]], "sites_fractional": [["In", 0.0244, 0.0168, 0.4585], ["In", 0.2605, 0.273, 0.4718], ["In", 0.9519, 0.4664, 0.4784], ["In", 0.2854, 0.7797, 0.4703], ["In", 0.5059, 0.0142, 0.4589], ["In", 0.7028, 0.2472, 0.4875], ["In", 0.5007, 0.4875, 0.4758], ["In", 0.7324, 0.7361, 0.4686], ["As", 0.1101, 0.378, 0.4298], ["As", 0.3617, 0.1332, 0.4218], ["As", 0.1284, 0.8601, 0.4224], ["As", 0.3794, 0.6217, 0.4278], ["As", 0.6211, 0.3654, 0.4261], ["As", 0.8636, 0.1342, 0.4314], ["As", 0.6333, 0.8761, 0.4201], ["As", 0.8724, 0.6167, 0.426], ["In", 0.9957, 0.2478, 0.379], ["In", 0.2467, 0.9968, 0.3756], ["In", 0.9941, 0.7402, 0.3764], ["In", 0.2467, 0.5006, 0.3801], ["In", 0.4977, 0.2491, 0.3763], ["In", 0.7603, 0.0059, 0.377], ["In", 0.4989, 0.7474, 0.3776], ["In", 0.7454, 0.4954, 0.3783], ["As", 0.125, 0.125, 0.3294], ["As", 0.375, 0.375, 0.3294], ["As", 0.125, 0.625, 0.3294], ["As", 0.375, 0.875, 0.3294], ["As", 0.625, 0.125, 0.3294], ["As", 0.875, 0.375, 0.3294], ["As", 0.625, 0.625, 0.3294], ["As", 0.875, 0.875, 0.3294], ["In", 0.0, 0.0, 0.2824], ["In", 0.25, 0.25, 0.2824], ["In", 0.0, 0.5, 0.2824], ["In", 0.25, 0.75, 0.2824], ["In", 0.5, 0.0, 0.2824], ["In", 0.75, 0.25, 0.2824], ["In", 0.5, 0.5, 0.2824], ["In", 0.75, 0.75, 0.2824], ["As", 0.125, 0.375, 0.2353], ["As", 0.375, 0.125, 0.2353], ["As", 0.125, 0.875, 0.2353], ["As", 0.375, 0.625, 0.2353], ["As", 0.625, 0.375, 0.2353], ["As", 0.875, 0.125, 0.2353], ["As", 0.625, 0.875, 0.2353], ["As", 0.875, 0.625, 0.2353], ["In", 0.0, 0.25, 0.1882], ["In", 0.25, 0.0, 0.1882], ["In", 0.0, 0.75, 0.1882], ["In", 0.25, 0.5, 0.1882], ["In", 0.5, 0.25, 0.1882], ["In", 0.75, 0.0, 0.1882], ["In", 0.5, 0.75, 0.1882], ["In", 0.75, 0.5, 0.1882], ["As", 0.125, 0.125, 0.1412], ["As", 0.375, 0.375, 0.1412], ["As", 0.125, 0.625, 0.1412], ["As", 0.375, 0.875, 0.1412], ["As", 0.625, 0.125, 0.1412], ["As", 0.875, 0.375, 0.1412], ["As", 0.625, 0.625, 0.1412], ["As", 0.875, 0.875, 0.1412], ["In", 0.9952, 0.005, 0.0915], ["In", 0.2478, 0.2527, 0.0945], ["In", 0.9953, 0.5085, 0.0921], ["In", 0.2478, 0.7485, 0.0922], ["In", 0.497, 0.0042, 0.0956], ["In", 0.7491, 0.2518, 0.0893], ["In", 0.502, 0.496, 0.0919], ["In", 0.756, 0.746, 0.0943], ["As", 0.1263, 0.3779, 0.0467], ["As", 0.383, 0.1372, 0.0469], ["As", 0.1056, 0.8626, 0.0446], ["As", 0.378, 0.6223, 0.0436], ["As", 0.6158, 0.3678, 0.0385], ["As", 0.8804, 0.1368, 0.0375], ["As", 0.6318, 0.885, 0.0538], ["As", 0.883, 0.6393, 0.0443], ["In", 0.9927, 0.2912, 0.9911], ["In", 0.2359, 0.0092, 0.0174], ["In", 0.9734, 0.7797, 0.98], ["In", 0.2759, 0.4664, 0.9996], ["In", 0.4983, 0.2341, 0.9841], ["In", 0.7417, 0.0004, 0.9985], ["In", 0.5306, 0.7436, 0.0082], ["In", 0.7388, 0.5205, 0.0022], ["O", 0.9394, 0.8026, 0.6992], ["Zr", 0.1067, 0.2762, 0.6076], ["O", 0.459, 0.2427, 0.5824], ["O", 0.8931, 0.0353, 0.7347], ["Sc", 0.376, 0.5967, 0.7187], ["Sc", 0.7456, 0.6905, 0.8371], ["O", 0.911, 0.3455, 0.8941], ["O", 0.0602, 0.7887, 0.5654], ["Sc", 0.0259, 0.9324, 0.7222], ["O", 0.8109, 0.8, 0.5226], ["O", 0.7358, 0.4524, 0.5784], ["O", 0.3866, 0.9305, 0.9013], ["O", 0.8754, 0.0063, 0.8561], ["O", 0.6658, 0.6708, 0.9827], ["Zr", 0.2123, 0.785, 0.5923], ["O", 0.6503, 0.5931, 0.4878], ["O", 0.061, 0.1127, 0.7819], ["Zr", 0.1999, 0.0883, 0.8172], ["O", 0.6004, 0.0829, 0.9744], ["O", 0.2011, 0.9826, 0.7116], ["O", 0.1008, 0.2677, 0.9406], ["O", 0.1488, 0.0475, 0.4978], ["Zr", 0.6684, 0.2295, 0.7731], ["Zr", 0.7156, 0.9483, 0.8555], ["Zr", 0.3064, 0.8708, 0.7372], ["O", 0.7261, 0.5355, 0.7277], ["Zr", 0.5981, 0.4966, 0.7676], ["O", 0.8451, 0.3478, 0.5026], ["Zr", 0.1219, 0.8132, 0.8055], ["O", 0.4196, 0.4909, 0.7725], ["O", 0.0607, 0.8821, 0.931], ["Sc", 0.7743, 0.8462, 0.6708], ["O", 0.2496, 0.0957, 0.8776], ["Zr", 0.4227, 0.7516, 0.9054], ["O", 0.9964, 0.4122, 0.8184], ["O", 0.6448, 0.9515, 0.686], ["Zr", 0.5051, 0.7408, 0.7926], ["O", 0.9798, 0.581, 0.7093], ["O", 0.6541, 0.8266, 0.8141], ["O", 0.7045, 0.2661, 0.8625], ["O", 0.5786, 0.3555, 0.7348], ["O", 0.9926, 0.895, 0.7876], ["O", 0.4328, 0.6073, 0.6605], ["Zr", 0.0771, 0.343, 0.8854], ["O", 0.2332, 0.0512, 0.9563], ["Zr", 0.1879, 0.0105, 0.6497], ["O", 0.2184, 0.4087, 0.585], ["O", 0.3938, 0.0344, 0.5449], ["O", 0.0735, 0.1199, 0.586], ["O", 0.5208, 0.469, 0.545], ["O", 0.4979, 0.8287, 0.9537], ["O", 0.0921, 0.229, 0.8427], ["O", 0.6689, 0.917, 0.9158], ["Zr", 0.407, 0.1827, 0.6449], ["O", 0.5046, 0.3955, 0.8798], ["O", 0.2755, 0.552, 0.8613], ["Sc", 0.5502, 0.2286, 0.8655], ["O", 0.7619, 0.6685, 0.5795], ["O", 0.7702, 0.6786, 0.6689], ["O", 0.832, 0.8743, 0.9705], ["O", 0.2914, 0.7812, 0.5343], ["Sc", 0.0823, 0.5146, 0.5832], ["O", 0.2112, 0.9568, 0.5906], ["O", 0.2488, 0.2379, 0.5359], ["O", 0.6131, 0.1052, 0.7352], ["O", 0.0371, 0.5189, 0.89], ["O", 0.6191, 0.2813, 0.6481], ["O", 0.7114, 0.3957, 0.7952], ["Zr", 0.5262, 0.0024, 0.9241], ["Sc", 0.9962, 0.5827, 0.8264], ["O", 0.8474, 0.4279, 0.6616], ["O", 0.3287, 0.4377, 0.6987], ["Sc", 0.0976, 0.707, 0.6898], ["O", 0.4349, 0.7541, 0.8458], ["O", 0.2458, 0.5305, 0.9416], ["O", 0.594, 0.1157, 0.4977], ["O", 0.662, 0.2603, 0.5542], ["Sc", 0.9701, 0.8753, 0.8802], ["Zr", 0.6984, 0.8299, 0.5748], ["O", 0.8298, 0.9012, 0.6084], ["O", 0.0863, 0.6615, 0.9658], ["O", 0.7069, 0.4805, 0.9367], ["Zr", 0.5839, 0.3749, 0.598], ["O", 0.1183, 0.9373, 0.8547], ["Zr", 0.6137, 0.5261, 0.8896], ["Sc", 0.8371, 0.3176, 0.5631], ["Zr", 0.9051, 0.0615, 0.7967], ["Zr", 0.3556, 0.4539, 0.9019], ["O", 0.3939, 0.8359, 0.6035], ["O", 0.1571, 0.8315, 0.6509], ["O", 0.1265, 0.6386, 0.7974], ["O", 0.3638, 0.3475, 0.9628], ["O", 0.4165, 0.8356, 0.6924], ["O", 0.403, 0.2277, 0.7008], ["O", 0.2506, 0.9329, 0.7936], ["Sc", 0.2703, 0.5551, 0.8004], ["O", 0.4494, 0.1691, 0.9239], ["O", 0.545, 0.0803, 0.6306], ["O", 0.622, 0.7965, 0.6328], ["Zr", 0.6427, 0.9431, 0.7515], ["Sc", 0.7998, 0.5569, 0.6256], ["O", 0.0063, 0.3085, 0.7314], ["O", 0.7932, 0.5213, 0.8626], ["O", 0.2431, 0.1823, 0.628], ["Zr", 0.8759, 0.5029, 0.9218], ["Zr", 0.8402, 0.6652, 0.7297], ["O", 0.4887, 0.8901, 0.7648], ["O", 0.5693, 0.7434, 0.5467], ["O", 0.2306, 0.6225, 0.6902], ["Sc", 0.5867, 0.6485, 0.6713], ["O", 0.5404, 0.645, 0.7351], ["O", 0.4649, 0.5868, 0.916], ["Zr", 0.2951, 0.5052, 0.6425], ["O", 0.8455, 0.218, 0.7974], ["Sc", 0.6969, 0.3866, 0.689], ["O", 0.8677, 0.6511, 0.7934], ["Sc", 0.551, 0.1174, 0.5595], ["Zr", 0.1447, 0.6423, 0.9127], ["Zr", 0.0975, 0.3004, 0.784], ["O", 0.0234, 0.0333, 0.6658], ["O", 0.7401, 0.8089, 0.7335], ["O", 0.4254, 0.8759, 0.4818], ["O", 0.9567, 0.606, 0.6074], ["O", 0.5905, 0.9511, 0.5639], ["Zr", 0.9302, 0.7028, 0.5561], ["O", 0.9969, 0.3689, 0.5742], ["Zr", 0.8241, 0.3492, 0.8383], ["Sc", 0.6374, 0.5868, 0.5472], ["O", 0.6033, 0.6012, 0.8181], ["Sc", 0.6631, 0.1283, 0.6755], ["O", 0.7282, 0.0293, 0.7967], ["O", 0.8157, 0.8078, 0.8724], ["O", 0.2078, 0.6213, 0.6035], ["Sc", 0.276, 0.2004, 0.9256], ["O", 0.2527, 0.3304, 0.8871], ["O", 0.3416, 0.7105, 0.7682], ["O", 0.2097, 0.4167, 0.7762], ["Sc", 0.9146, 0.1723, 0.6989], ["O", 0.9991, 0.5746, 0.5268], ["O", 0.5328, 0.2328, 0.8055], ["O", 0.258, 0.7685, 0.9107], ["O", 0.8987, 0.4283, 0.9766], ["O", 0.8551, 0.1551, 0.5717], ["Sc", 0.7354, 0.7642, 0.9356], ["O", 0.4197, 0.4193, 0.615], ["O", 0.5857, 0.0579, 0.8695], ["O", 0.1164, 0.4424, 0.6469], ["Sc", 0.3659, 0.3347, 0.7451], ["Zr", 0.9172, 0.054, 0.6099], ["O", 0.2561, 0.2103, 0.783], ["O", 0.0461, 0.7309, 0.8601], ["Zr", 0.2166, 0.943, 0.9076], ["O", 0.8707, 0.6624, 0.9371], ["O", 0.6447, 0.6865, 0.8907], ["O", 0.6354, 0.5063, 0.6443], ["O", 0.9981, 0.2584, 0.6529], ["Zr", 0.4445, 0.8644, 0.545], ["O", 0.1447, 0.7994, 0.7398], ["Zr", 0.9951, 0.4224, 0.6864], ["O", 0.7662, 0.2463, 0.7129], ["O", 0.816, 0.0995, 0.6548], ["Zr", 0.4894, 0.9149, 0.6474], ["Sc", 0.3583, 0.3636, 0.5571], ["O", 0.3586, 0.0237, 0.6553], ["Zr", 0.2256, 0.078, 0.5486], ["O", 0.367, 0.3903, 0.4945]]}, "definitions": "The barrier for holes is the channel's valence edge less the insulator's, and that for electrons is the insulator's conduction edge less the channel's. By our own rule, the glass's valence edge passes over one filled level for every 20 anions, which in oxides usually puts it 0.2 to 0.7 eV under the highest, and with nitrogen can put it further. Its conduction edge passes over up to as many empty levels that are spread over fewer than ten atoms.", "run_times": ["r²SCAN and HSE06 on the channel's crystal in our DFT code (8 atoms): 52 s on 16 vCPUs (AMD EPYC).", "melt, quench and vibrations of the glass with PET-MAD, 6 runs (98 atoms): 1,811 to 2,428 s each on 4 vCPUs (AMD EPYC).", "r²SCAN relaxation of the glass in our DFT code, 6 runs (98 atoms): 125 to 551 s each on 16 vCPUs (AMD EPYC, Intel Xeon).", "levels of the glass in our DFT code, once with HSE06 and twice with dielectric-dependent PBE0, 6 runs (98 atoms): 196 to 336 s each on 16 vCPUs (AMD EPYC, Intel Xeon).", "melt and quench of the insulator on the channel with PET-MAD, 10 runs (254 atoms): 724 to 1,426 s each on 16 vCPUs (AMD EPYC, Intel Xeon).", "r²SCAN relaxation of the stack in our DFT code, 10 runs (254 atoms): 342 to 1,064 s each on 16 vCPUs (AMD EPYC, Intel Xeon)."]}